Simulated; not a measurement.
{"formula": "ZrV6P4", "space_group": "P-6m2", "property": "plasma frequency and Fermi velocity", "method": {"name": "r²SCAN", "program": "The DFT code and BoltzTraP2 26.3.1", "known_error": "In our tests on 28 metals, its plasma frequencies missed the measured ones by 13% in the median and were mostly too high, most of all in the magnets Fe and FeSn, at 1.7 and 2.6 times the measured."}, "notes": ["BoltzTraP2 interpolated the bands from 315 irreducible k-points. The sums over the Fermi surface are at 300 K, without spin–orbit coupling. The plasma frequency is Drude's, unscreened. All electrons are taken to have one mean free path λ, which isn't calculated. Correlations that make electrons heavier are left out.", "These are the figures of the magnetic order that is given, and can change much with that order.", "The remaining notes are on the crystal's structure and ground state.", "r²SCAN can give a metal moments that are too large, or that the real one lacks, and can choose the wrong order."], "structure": {"cell": {"a": 7.257, "c": 3.286}, "sites": [["Zr", "1a", 0, 0, 0], ["V", "3j", 0.5323, 0.4677, 0], ["V", "3k", 0.2019, 0.7981, 0.5], ["P", "1c", "1/3", "2/3", 0], ["P", "3k", 0.819, 0.181, 0.5]], "relaxed_in": "r²SCAN", "starting_structure": "a calculated one, made by putting other elements into a structure from the Materials Project or the Crystallography Open Database and relaxing it with the learned potential PET-OMat"}, "values": {"plasma_frequency_eV": 2.02, "rms_fermi_velocity_1e5_m_per_s": 2.13, "resistivity_times_mean_free_path_1e-16_ohm_m2": 28.8, "lowest_plasma_frequency_eV": 1.76, "highest_plasma_frequency_eV": 2.46, "resistivity_times_mean_free_path_along_best_axis_1e-16_ohm_m2": 21.4, "resistivity_times_mean_free_path_along_worst_axis_1e-16_ohm_m2": 34.8, "spin_polarisation_of_current_percent": 14}, "ground_state": {"method": "r²SCAN", "program": "dft", "energy_above_hull_meV_per_atom": 48, "magnetic_order": "ferrimagnetic"}, "notes_on_the_results": {"notes": ["The plasma frequency is 1.76 eV in the ab plane and 2.46 along c, with a root mean square of 2.02.", "The resistivity times λ is 34.8 × 10⁻¹⁶ Ω m² in the ab plane and 21.4 along c, with a harmonic mean of 28.8.", "The mean plasma frequency is 1.52 eV for the majority spin and 1.33 eV for the minority spin, which add in squares. In these sums the two spins have 0.18 and 0.29 states per eV and atom, with root-mean-square velocities of 2.62 and 1.77 × 10⁵ m/s. With one relaxation time, the current's spin polarisation is 14%, in favour of the majority spin."]}, "run_times": {"this_property": ["r²SCAN single point with band energies, 5 runs (11 atoms, 735 k-points, spin-polarised): from 24 s (bands at 64 k-points) to 42 s (bands at 320 k-points) on 16 vCPUs (AMD EPYC), summing to 2.6 min.", "BoltzTraP2, band interpolation and Boltzmann transport, 3 runs (11 atoms): from 5 s (15 bands, 132 irreducible k-points) to 6 s (15 bands, 315 irreducible k-points) on 4 vCPUs, summing to 17 s.", "Together these used 44 vCPU-minutes."]}}